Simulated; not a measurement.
{"formula": "PtO2", "space_group": "P6_3mc", "property": "point defect", "of": {"defect": "O vacancy", "site": ["O", "2a", 0, 0, 0.1133]}, "method": {"name": "HSE06 supercell at one k-point, with the atoms held where r²SCAN+rVV10 left them after a search in PBEsol, and corrected for its size", "program": "VASP 6.6.1, with our DFT code for the band gap and the permittivities, and pydefect 0.10.1 for the correction", "known_error": "Seven anion vacancies' levels were 0.5 eV from measured ones on average."}, "notes": ["Charges from +2 to −2 were calculated, in a supercell of 72 atoms whose images lie 10.3 Å apart. There, at one mean-value k-point, away from Γ, VASP relaxed eleven defect structures with PBEsol, and then, with r²SCAN+rVV10, the best at each charge that the defect held. A relaxation stops, often at its first step in the second functional, once it is predicted to gain under 4 meV more in the first or 8 meV in the second, and that gain is counted. One that runs out of steps may have up to 50 meV left. The size correction (after Kumagai and Oba) uses a static permittivity of 3.7 to 12.9 by axis. Of two sites it is on the one that is lowest at a charge of +2, by 0.01 eV in PBEsol. Its other charges were started only there, and on another site its levels may differ.", "Each charge's spin was chosen at a k-point that splits degenerate levels, and in PBEsol unless another came close there, so a higher one may be the true one.", "In such a compound of Pt, HSE06's gap may be too wide as well as too narrow, and the levels' depths err with it.", "The remaining notes are on the crystal's structure and ground state.", "In our tests on compounds of Rh, Ir, Pd, Pt or Au with oxygen or a halogen, the gap in r²SCAN+rVV10 was typically 30 to 50% narrower than HSE06's, which may itself be too wide."], "caution": "Some of these results are doubtful; see the notes after them.", "structure": {"cell": {"a": 3.118, "c": 8.246}, "sites": [["Pt", "2b", "1/3", "2/3", 0], ["O", "2a", 0, 0, 0.1133], ["O", "2b", "1/3", "2/3", 0.387]], "relaxed_in": "r²SCAN+rVV10", "starting_structure": "a calculated one from the Materials Project"}, "values": {"host_band_gap_eV": 3.04, "stable_charges": [0, -1, -2], "transition_levels": [{"charges": "0/-1", "above_valence_band_eV": 2.18, "below_conduction_band_eV": 0.86}, {"charges": "-1/-2", "above_valence_band_eV": 2.89, "below_conduction_band_eV": 0.15}]}, "ground_state": {"method": "r²SCAN+rVV10", "program": "our DFT code", "energy_above_hull_meV_per_atom": 73, "magnetic_order": "none"}, "notes_on_the_results": {"notes": ["VASP then ran HSE06 on three of the defect's structures and on the perfect cell, with the atoms held. Those are the states that were stable in r²SCAN or might become so, and the hybrid hasn't tested any other charge. The valence-band top is the perfect cell's highest level, moved by r²SCAN's step from its k-point to the true top, and the gap of 3.0 eV is HSE06's by our DFT code. These values leave out spin–orbit coupling, which widens the ground state's gap by 0.02 eV.", "As the Fermi level rises through the gap, the defect's charge goes from 0 to −1, then −2. (0/−1) lies 2.18 eV above the valence-band top and 0.86 eV below the conduction-band bottom. (−1/−2) lies 2.89 eV above the valence-band top and 0.15 eV below the conduction-band bottom. No positive state was found to be stable in the gap.", "Counting from the valence-band top, the study from r²SCAN+rVV10's energies, in the same gap, has (0/−1) at 2.29 eV; (−1/−2) at 2.90 eV.", "At a charge of 0, its 3 nearest Pt (at first 2.03 Å away) move about 0.1 Å inwards. At a charge of −1, with one unpaired electron and 85% of the atoms' spin on three Pt and two O, its 3 nearest Pt (at first 2.03 Å away) move about 0.1 Å inwards. At a charge of −2, with two unpaired electrons and 66% of the atoms' spin on three Pt, its 3 nearest Pt (at first 2.03 Å away) move about 0.1 Å inwards.", "That near the conduction-band bottom, and at so high a charge, (−1/−2) may not lie in the gap at all, given the error of the correction for the cell's size.", "The remaining notes are on the crystal's structure and ground state.", "The crystal lies 73 meV per atom above another structure of this formula, a measured one (COD 1530633) in space group Pnnm."]}, "run_times": {"this_property": ["Our DFT code, r²SCAN single point, 2 runs (6 atoms): 5 s (192 k-points) and 7 s (720 k-points) on 4 vCPUs (AMD EPYC).", "Our DFT code, r²SCAN single point with band energies, 3 runs (6 atoms, 192 k-points): from 6 s (bands at 30 k-points) to 8 s (bands at 89 k-points) on 4 vCPUs (AMD EPYC), summing to 20 s.", "Our DFT code, HSE06 single point with band energies (6 atoms, 192 k-points, bands at 5 k-points): 35 s on 16 vCPUs (Intel Xeon).", "Our DFT code, r²SCAN single point with band energies (6 atoms, 324 k-points, bands at 4 k-points): 9 s on 4 vCPUs (Intel Xeon).", "Our DFT code, r²SCAN DFPT Γ-point phonons, permittivity and Born charges with their ground state (6 atoms, 324 k-points, further k-points of its own for the field's response): 71 s on 4 vCPUs (Intel Xeon).", "pydefect, finite-size charge corrections, 13 runs: 2 to 3 s each on 4 vCPUs, summing to 31 s.", "Its runs, timed or not, include those on the perfect crystal, and the semilocal search for the defect's structures."]}}